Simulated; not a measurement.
{"formula": "YOF", "space_group": "F-43m", "property": "lattice thermal conductivity", "of": {"temperature_K": 300}, "method": {"name": "the phonons' Boltzmann equation with three-phonon, four-phonon and isotope scattering, and wave-like tunnelling between branches, on forces from r²SCAN", "program": "The DFT code, phono3py 4.13 and FourPhonon 1.3, with our own scripts for the force constants", "known_error": "In our test of r²SCAN near 300 K on 44 crystals that are bonded in three dimensions, it lay typically 13% above single crystals' measured values and 50% above polycrystals', and one in ten was off by a factor of 2."}, "notes": ["The crystal is taken as perfectly ordered, and any mixing of its elements on one kind of site, as in a solid solution, would usually lower the conductivity, and greatly if their masses differ widely.", "The conductivity is a mean over directions, for the perfect lattice as it is at 0 K, whether or not that survives to this temperature.", "The force constants were fitted to the forces in 78 randomly displaced supercells, with Born charges found by perturbation theory with r²SCAN.", "The strongest bonds set the cubic forces' share, which says little of a loosely held atom.", "The carriers' medians are weighted by the heat that each mode carries, and that of the free path needn't be the product of the other two. These medians follow whichever modes still carry the heat, so more scattering can raise them.", "Branches are counted from the lowest at each wavevector.", "The phonons' mesh has 4,913 wavevectors, and a listed mode's share of the heat is that of all its equivalent wavevectors together. The modes nearest Γ also stand for the longer waves that the mesh misses, so their shares, and those of the lowest frequencies, depend on the mesh.", "Tunnelling between branches is in the conductivity, and is left out of the shares of the heat and of the medians.", "The grains' walls are taken to scatter every phonon.", "Wavevectors q are in the reciprocal axes of the conventional cell.", "The remaining notes are on the crystal's structure and ground state.", "The gap in r²SCAN is typically 20 to 30% too narrow, by our tests."], "values": {"conductivity_W_per_m_K": 14, "isotopically_pure_conductivity_W_per_m_K": 14, "conductivity_in_100_nm_grains_W_per_m_K": 9.4, "frequency_below_which_heat_is_carried_in_100_nm_grains_cm-1": {"50%": 148, "90%": 328}, "percent_of_heat_by_the_lowest_three_branches_in_100_nm_grains": 75, "lattice_thermal_diffusivity_mm2_per_s": 5.2, "isochoric_heat_capacity_MJ_per_m3_K": 2.63, "heat_carriers": {"median_free_path_nm": 22, "median_speed_km_per_s": 3.8, "median_lifetime_ps": 5.8, "percent_of_heat_capacity_that_carries_half_the_heat": 2.0}, "frequency_below_which_heat_is_carried_cm-1": {"50%": 106, "90%": 312}, "percent_of_heat_by_frequency_cm-1": {"0 to 50": 22, "50 to 100": 25, "100 to 150": 18, "150 to 200": 13, "200 to 250": 5, "250 to 300": 5, "300 to 350": 9, "over 350": 4}, "percent_of_heat_by_branch": {"1": 18, "2": 32, "3": 33, "4": 2, "5": 5, "6": 8, "7 to 9": 2}, "modes_that_carry_the_most_heat": [{"branch": 2, "at": "q = (1/17, 1/17, 1/17)", "equivalent_wavevectors": 8, "frequency_cm-1": 27, "speed_km_per_s": 4.1, "lifetime_ps": 120, "percent_of_heat": 4.7}, {"branch": 1, "at": "q = (1/17, 1/17, 1/17)", "equivalent_wavevectors": 8, "frequency_cm-1": 27, "speed_km_per_s": 4.1, "lifetime_ps": 120, "percent_of_heat": 4.7}, {"branch": 3, "at": "q = (2/17, 0, 0)", "equivalent_wavevectors": 6, "frequency_cm-1": 55, "speed_km_per_s": 7.4, "lifetime_ps": 45, "percent_of_heat": 4.0}, {"branch": 3, "at": "q = (1/17, 1/17, 1/17)", "equivalent_wavevectors": 8, "frequency_cm-1": 42, "speed_km_per_s": 6.6, "lifetime_ps": 36, "percent_of_heat": 3.7}, {"branch": 3, "at": "q = (3/17, 1/17, 1/17)", "equivalent_wavevectors": 24, "frequency_cm-1": 85, "speed_km_per_s": 6.9, "lifetime_ps": 15, "percent_of_heat": 3.6}, {"branch": 2, "at": "q = (2/17, 2/17, 0)", "equivalent_wavevectors": 12, "frequency_cm-1": 46, "speed_km_per_s": 4.3, "lifetime_ps": 52, "percent_of_heat": 2.6}, {"branch": 3, "at": "q = (2/17, 2/17, 0)", "equivalent_wavevectors": 12, "frequency_cm-1": 69, "speed_km_per_s": 6.5, "lifetime_ps": 16, "percent_of_heat": 1.9}, {"branch": 2, "at": "q = (3/17, 1/17, 1/17)", "equivalent_wavevectors": 24, "frequency_cm-1": 46, "speed_km_per_s": 4.2, "lifetime_ps": 21, "percent_of_heat": 1.8}], "heat_capacity_weighted_anharmonic_linewidth_percent_of_frequency": 2.4, "cubic_forces_at_classical_thermal_displacements_percent_of_harmonic": 15, "four_phonon_percent_of_heat_carrying_phonons_scattering": 5, "tunnelling_percent_of_conductivity": 3}, "structure": {"cell": {"a": 5.382}, "sites": [["Y", "4a", 0, 0, 0], ["O", "4c", 0.25, 0.25, 0.25], ["F", "4d", 0.75, 0.75, 0.75]], "relaxed_in": "r²SCAN", "starting_structure": "a calculated one from the Materials Project"}, "ground_state": {"method": "r²SCAN", "program": "dft", "energy_above_hull_meV_per_atom": 47, "magnetic_order": "none"}, "notes_on_the_results": {"notes": ["The conductivity would be 5% higher without four-phonon scattering, and 1% lower in the relaxation-time approximation.", "Our own correction for the longest sound waves, which phono3py's mesh samples poorly, gives 9% of the conductivity.", "Tunnelling isn't calculated again for the mean values without four-phonon scattering, with one isotope of each element and in grains, but is held at 0.42 W/(m K).", "By the fitted force constants, the lowest optical mode at Γ is 268 cm⁻¹, with 43% of its kinetic energy on F, 29% on O and 28% on Y; and the lowest mode of the waves that double the cell, at L, is 129 cm⁻¹, moving the atoms mostly across the wavevector, with 94% of its kinetic energy on Y.", "A separate calculation of its harmonic spectrum, by frozen waves, found no imaginary mode at its own wavevectors.", "The remaining notes are on the crystal's structure and ground state.", "The crystal lies 47 meV per atom above another structure of this formula, a measured one (COD 2106385) in space group R-3m."]}, "run_times": {"this_property": ["Drawing of randomly displaced supercells: 1 s on 4 vCPUs (Intel Xeon).", "r²SCAN single point, 82 runs: from 6 s (18 atoms, 2×2×2 k-mesh) to 27 s (30 atoms, 18 k-points) on 4 vCPUs (AMD EPYC), summing to 17 min.", "r²SCAN DFPT permittivity and Born charges with their ground state (3 atoms, 6×6×6 k-mesh, further k-points of its own for the field's response): 7 s on 4 vCPUs (AMD EPYC).", "phono3py and FourPhonon, phonon Boltzmann transport with three-phonon scattering and randomly sampled four-phonon processes, after a fit of force constants to given forces (3 atoms, 4,913 three-phonon q-points): 85 s on 16 vCPUs (AMD EPYC).", "Together these used 91 vCPU-minutes."]}}